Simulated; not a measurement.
{"formula": "K2NaPuF6", "space_group": "P2_1/c", "property": "effective masses", "method": {"name": "r²SCAN without spin–orbit coupling or phonons, as the bare bands' conductivity masses, averaged over each edge's carriers at 300 K", "program": "The DFT code and BoltzTraP2 26.3.1"}, "notes": ["A carrier's mass is the harmonic mean over directions.", "The distance to the next band is the least at one k-point, among the states within 0.1 eV of the edge.", "A density-of-states mass is that of one band with both spins which would hold as many carriers.", "The moments are held in their order, which a real crystal may have lost at 300 K. Another order, even of nearly the same energy, can halve or double a heavy mass.", "Values are capped at 50 mₑ. A heavier mass is only rough, and the interpolation's noise can make it far too light.", "In reality an actinide's 5f bands are much changed by spin–orbit coupling and by correlation, which are left out, so the figures for any edge that is made of them are only a rough guide.", "Coordinates of k are in the reciprocal axes of the conventional cell.", "The remaining notes are on the crystal's structure and ground state.", "A partly filled 5f shell has several states in r²SCAN, and a calculation can end in one that is up to 0.1 eV per atom above the lowest, with another gap and another ranking of the magnetic orders.", "r²SCAN puts the filled 5f levels of plutonium too high and the empty ones too low, so the real gap may be much wider than r²SCAN's, as it was by 1.5 to 2 eV in our tests of three dioxides.", "With spin–orbit coupling a gap in r²SCAN is usually too narrow, so it needn't be nearer the real one than the gap without.", "r²SCAN can choose the wrong magnetic order, or give one to a crystal that really has none."], "caution": "Some of these results are doubtful; see the notes after them.", "structure": {"cell": {"a": 6.15, "b": 6.349, "c": 10.672, "beta": 124.16}, "sites": [["K", "4e", 0.2312, 0.0499, 0.7496], ["Na", "2a", 0, 0, 0], ["Pu", "2d", 0.5, 0, 0.5], ["F", "4e", 0.1549, 0.2067, 0.4449], ["F", "4e", 0.2422, 0.7127, 0.4464], ["F", "4e", 0.3487, 0.043, 0.2486]], "relaxed_in": "r²SCAN", "starting_structure": "a calculated one from the Alexandria database"}, "values": {"electron_mass_mₑ": "over 50", "electron_masses_by_direction_mₑ": {"along b": "over 50", "at 14° from [10−1]": "over 50", "at 21° from [101]": "over 50"}, "electron_density_of_states_mass_mₑ": 32, "effective_density_of_conduction_states_at_300_K_per_cm3": 4.5e+21, "conduction_bottom_at": "near k = (0.2, 0, −0.02)", "distance_to_the_next_conduction_band_of_its_spin_eV": 0.0, "distance_to_the_conduction_bottom_of_the_other_spin_eV": 0.91, "hole_mass_mₑ": "over 50", "hole_masses_by_direction_mₑ": {"along c": "over 50", "along b": "over 50", "normal to the bc plane": "over 50"}, "hole_density_of_states_mass_mₑ": 31, "effective_density_of_valence_states_at_300_K_per_cm3": 4.4e+21, "valence_top_at": "Γ", "distance_to_the_next_valence_band_of_its_spin_eV": 0.0, "distance_to_the_valence_top_of_the_other_spin_eV": "over 3"}, "ground_state": {"method": "r²SCAN", "program": "dft", "energy_above_hull_meV_per_atom": 48, "magnetic_order": "ferromagnetic", "kind_of_order_is_decided_in_this_method": false}, "notes_on_the_results": {"notes": ["The conduction band comes within 0.02 eV of its bottom at Γ too.", "Electrons, whose edge lies at a point near k = (0.2, 0, −0.02): 280 mₑ along b, 660 at 14° from [10−1] and 2200 at 21° from [101], with a harmonic mean of 540. Their band comes within 0.02 eV of that edge at Γ, where the gap counts as direct. Their density-of-states mass, that of one band with both spins which would hold as many carriers as all their valleys do, is 31.9 mₑ. At the edge's own wavevector, the next band of its spin lies 0.01 eV higher. Among the states within 0.1 eV of the edge, that vertical distance falls to zero. The other spin's edge lies about 0.91 eV higher.", "Holes, whose edge lies at Γ: 1400 mₑ along c, 2800 along b and 5900 normal to the bc plane, with a harmonic mean of 2400. Their density-of-states mass, that of one band with both spins which would hold as many carriers as all their valleys do, is 31.4 mₑ. At the edge's own wavevector, the next band of its spin lies 0.01 eV lower. Among the states within 0.1 eV of the edge, that vertical distance falls to zero. The other spin's edge lies about 4.99 eV lower.", "The gap of these bands, 1.42 eV, is well under HSE06's, 3.93, so their edges may be other states than the real ones, or have other shapes.", "The interpolation failed our checks on a uniform k-mesh of 150 points, so these masses are from one of 420, with any finer points near the band edges.", "The remaining notes are on the crystal's structure and ground state.", "The ground state's moments on plutonium are the spins alone, without the orbital moments that spin–orbit coupling brings. The real moments on plutonium, and their order, may be quite different, or they may vanish.", "The magnetic order is undecided, since the lowest states are too close to rank with confidence."], "on_the_method": {"known_error": "We have no test on magnets or on bands as narrow as its electrons' and holes', whose masses depend strongly on the functional, and whose real carriers often hop as small polarons."}}, "run_times": {"this_property": ["r²SCAN single point with band energies, 10 runs (20 atoms, 120 k-points, spin-polarised): from 66 s (bands at 1 k-point) to 3.1 min (bands at 320 k-points) on 16 vCPUs (Intel Xeon), summing to 20 min.", "BoltzTraP2, band interpolation and Boltzmann transport, 2 runs (20 atoms, 12 bands): 5 s (124 irreducible k-points) and 7 s (48 irreducible k-points) on 4 vCPUs (Intel Xeon).", "Together these used 5.4 vCPU-hours."]}}